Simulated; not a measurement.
{"formula": "Ru2Si3", "space_group": "Pbcn", "property": "relaxed structure and ground state", "method": {"name": "PBE0", "program": "dft", "in_general": "The crystal is relaxed with density functional theory in a plane-wave PAW code, using PBE0, a hybrid functional with a quarter of exact exchange, with spin. DFT starts from a learned potential's guess (PET-MAD or PET-OMat) where that lies near the starting structure, and from the starting structure too where the guess goes far. A few collinear magnetic orders are tried wherever a moment survives, and the relaxation keeps the starting symmetry unless such an order lowers it. All this is at 0 K, for perfectly ordered crystals, without zero-point energy, spin–orbit coupling, a Hubbard U or long-range dispersion forces. Here r²SCAN relaxes each crystal first and searches its magnetic orders. PBE0 then relaxes it again on a coarser k-mesh, and its energy is corrected to the usual mesh by the change that r²SCAN shows between the two. In HSE06, where we tested it, that leaves an error of about 2 meV per atom in an insulator, and up to 20 in a metal. Where both functionals give a crystal no moments and a gap of over 0.15 eV, and r²SCAN shows that the coarser mesh displaces its structure, that is corrected in the same way.", "caveats": ["PBE0 is meant for wide gaps. In our tests, those that it put under 5 eV were 0.5 eV too wide on average, though ZnO's and AgCl's were a little too narrow."]}, "values": {"volume_Å3_per_atom": 13.5, "density_g_per_cm3": 7.05, "formation_energy_eV_per_atom": -0.835, "band_gap_eV": 1.75, "least_direct_gap_eV": 1.75, "magnetic_order": "none"}, "structure": {"cell": {"a": 11.008, "b": 8.903, "c": 5.508}, "sites": [["Ru", "4c", 0, 0.0404, 0.25], ["Ru", "4c", 0, 0.5756, 0.25], ["Ru", "8d", 0.2456, 0.1877, 0.2367], ["Si", "8d", 0.0737, 0.2068, 0.9436], ["Si", "8d", 0.1303, 0.3931, 0.3953], ["Si", "8d", 0.1798, 0.0632, 0.5871]], "relaxed_in": "PBE0", "starting_structure": "a calculated one from the Materials Project", "before_relaxation": {"space_group": "Pbcn", "cell": {"a": 11.091, "b": 8.951, "c": 5.543}, "sites": [["Ru", "4c", 0, 0.0399, 0.25], ["Ru", "4c", 0, 0.5762, 0.25], ["Ru", "8d", 0.2456, 0.1878, 0.2369], ["Si", "8d", 0.0741, 0.2056, 0.9418], ["Si", "8d", 0.1321, 0.3962, 0.3963], ["Si", "8d", 0.1797, 0.0628, 0.5868]]}}, "notes_on_the_results": {"notes": ["Relaxed Ru₂Si₃: space group Pbcn, 40 atoms in the primitive cell, 13.50 Å³ per atom, 7.05 g/cm³", "Neighbours: Ru1 has 8 Si at 2.36 to 2.72 Å and 4 Ru (2 at 2.85 and 2 at 3.01 Å). Ru2 has 6 Si (2 at 2.31, 2 at 2.36 and 2 at 2.44 Å) and 4 Ru (2 at 2.97 and 2 at 3.07 Å). Ru3 has 7 Si at 2.34 to 2.50 Å and 4 Ru (3 at 2.97 and 1 at 3.01 Å). Si1 has 5 Ru at 2.36 to 2.58 Å and 3 Si (1 at 2.62, 1 at 2.68 and 1 at 2.79 Å). Si2 has 4 Ru at 2.31 to 2.44 Å and 2 Si at 2.72 and 2.79 Å. Si3 has 5 Ru at 2.34 to 2.72 Å and 4 Si (1 at 2.62, 1 at 2.72 and 2 at 2.79 Å).", "Formation energy: −0.835 eV per atom, from hcp Ru (space group P6_3/mmc) and Si (space group Fd-3m).", "Magnetism: no moments. No lower state with moments came from a search in r²SCAN, or from a start with high spins in PBE0.", "r²SCAN had relaxed the crystal to 13.72 Å³ per atom.", "Band gap (PBE0): 1.75 eV, direct, at Γ. On this structure r²SCAN's gap is 0.66 eV, and direct. PBE0 is meant for wide gaps. In our tests, those that it put under 5 eV were 0.5 eV too wide on average, though ZnO's and AgCl's were a little too narrow."]}, "run_times": {"this_calculation": ["The learned potential PET-MAD, first guess at the structure, which DFT may not use (40 atoms): 13 s on 4 vCPUs (AMD EPYC).", "r²SCAN single point, 2 runs (40 atoms): 30 s (16 k-points, spin-polarised) and 48 s (18 k-points) on 4 vCPUs.", "r²SCAN single point, 3 runs (40 atoms): from 12 s (90 k-points) to 22 s (96 k-points) on 16 vCPUs, summing to 49 s.", "r²SCAN relaxation (40 atoms, 32 k-points, 5 steps): 21 s on 16 vCPUs (AMD EPYC).", "PBE0 single point (40 atoms, 18 k-points): 89 s on 16 vCPUs (AMD EPYC).", "PBE0 single point, 2 runs (40 atoms): 98 s (18 k-points, spin-polarised) and 2.4 min (45 k-points) on 32 vCPUs.", "PBE0 single point (40 atoms, 18 k-points, spin-polarised): 3.9 min on 32 vCPUs (AMD EPYC).", "PBE0 relaxation (40 atoms, 18 k-points, 6 steps): 5.9 min on 16 vCPUs (Intel Xeon).", "r²SCAN single point with band energies, 2 runs (40 atoms, 54 k-points): 19 s (bands at 4 k-points) and 25 s (bands at 68 k-points) on 16 vCPUs.", "Together these used 6.8 vCPU-hours."]}}